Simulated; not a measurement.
{"material": "amorphous H₄₀Si₃₇B₁₈C₅ at 1.777 g/cm³", "nominal_atomic_percent": {"B": 18.0, "C": 5.0, "H": 40.0, "Si": 37.0}, "how_its_cells_were_made": "Learned potentials (NEPs) cooled 6 melts of about 139 atoms (starting temperature 2300 to 2600 K) at 5.1 to 5.7 K/ps, at the stated density. Of several coolings of each, the amorphous one of lowest energy was annealed by the learned potential PET-MAD. The amorphous ones were 6 from NEP89. VASP, in r²SCAN+rVV10 without spin, then relaxed each glass's atoms at 0 K. Springs hindered gas molecules from forming while it was hot. The density is an input. So fast a quench leaves far more dangling bonds than a real film has, and the composition may really crystallise or unmix.", "caution": "Some of these results are doubtful; see the notes after them.", "remarks": ["Some of these results are doubtful; see the notes after them."], "cells": 6, "density": {"method": "It's an input.", "g_per_cm3": 1.78}, "pressure": {"method": "The static pressure at that density, in r²SCAN+rVV10 by our DFT code.", "known_error": "It was within 1.5 GPa of VASP's in 19 films. It depends on the quench, and isn't a prediction of a deposited film's stress.", "gpa": 0.7}, "thermal_conductivity": {"method": "Calculated by the harmonic theory of Allen and Feldman, in r²SCAN+rVV10 without spin, by our plane-wave PAW DFT code. That relaxed each cell's atoms again at its volume, to 0.003 eV/Å, and found its force constants by perturbation theory, at 500 eV and the k-point (¼, ¼, ¼). They were interpolated to 4×4×4 wavevectors. The long-ranged forces of the Born charges are left out in every cell, and the levels there are smeared by 0.05 eV. A mode's diffusivity sums its couplings to the others by the heat flux, and we gave that sum's delta function a Gaussian's standard deviation of 1.2 to 1.3 meV, which is four spacings of the lower half of the modes. The modes have Bose–Einstein statistics, and the structure is frozen at every temperature. Anharmonicity, the long free paths of sound waves, any electrons' heat and a film's interfaces are left out.", "known_error": "It failed its check, and can read far too low. For 17 films of silicon nitride, silicon and carbon at room temperature, it gave a median 0.7 of the measured value, and 0.4 to 1.0 for eight in ten. It told them apart no better than one constant does. Hydrogenated silicon came out at a third of the measured value, and a bulk diamond-like carbon at under a tenth. Three carbon films read 0.8 to 1.5 at room temperature, and 0.4 to 0.9 at 100 K.", "numerical_tests": "In tests on ten networks' cells, more k-points moved the value at 300 K by 1% or less, and the Born charges' forces by up to 3%. Twice the atoms raised silicon's by 11%. VASP's force constants, with our own sum, agreed within about 1% in one cell.", "at_300_k_w_per_m_k": 0.441, "its_standard_error_over_the_cells": 0.01, "by_cell_at_300_k_w_per_m_k": {"1": 0.421, "2": 0.443, "3": 0.481, "4": 0.406, "5": 0.443, "6": 0.454}, "thermal_diffusivity_at_300_k_mm2_per_s": 0.247, "by_temperature_w_per_m_k": {"100 K": 0.285, "150 K": 0.358, "200 K": 0.399, "250 K": 0.425, "300 K": 0.441, "400 K": 0.46, "500 K": 0.47, "600 K": 0.476}, "notes_on_the_results": {"cautions": ["Cell 6: Its response to a field was very uneven, or off by over 10% by the program's estimate, so it was run again without the field."]}}, "minimum_thermal_conductivity": {"method": "Cahill and Pohl's formula, for comparison, with the speeds of sound from Voigt's averages of VASP's r²SCAN+rVV10 elastic constants. For those a learned potential proposed how the ions follow a strain.", "known_error": "For 17 films, the value at 300 K was a median 0.75 of the measured one, and 0.55 to 1.5 for eight in ten. It told them apart no better than one constant does.", "longitudinal_and_transverse_speeds_km_per_s": [6.38, 3.67], "at_300_k_w_per_m_k": 1.2, "at_high_temperature_w_per_m_k": 1.4}, "thermodynamics": {"method": "Our harmonic sums over the same r²SCAN+rVV10 modes of our DFT code, at constant volume.", "known_error": "They weren't checked against measurements. They leave out anharmonicity, expansion, the glass transition and the configurational entropy.", "heat_capacity_j_per_g_k": {"100 K": 0.38, "150 K": 0.579, "200 K": 0.749, "250 K": 0.89, "300 K": 1.01, "400 K": 1.18, "500 K": 1.3, "600 K": 1.39}, "vibrational_entropy_at_300_k_j_per_k_and_mole_of_atoms": 13.1, "zero_point_energy_mev_per_atom": 153.0}, "vibrations": {"method": "Our sums over the same harmonic r²SCAN+rVV10 modes and Allen–Feldman diffusivities of our DFT code, with the cells pooled. A participation ratio is 1 where all atoms share a mode's energy equally.", "known_error": "They weren't checked against measurements. In four cells of various glasses, VASP's wavenumbers agreed within about 5 cm⁻¹ (root mean square). So small a cell describes the lowest band poorly, and overstates a localised mode's participation ratio.", "columns": ["per cent of the modes", "their mean diffusivity in mm²/s", "per cent of the conductivity at 300 K", "their mean participation ratio at Γ"], "by_wavenumber_per_cm": {"0 to 200": [19.5, 0.481, 68.6, 0.3], "200 to 400": [17.7, 0.21, 24.0, 0.24], "400 to 600": [17.5, 0.069, 6.1, 0.14], "600 to 800": [12.3, 0.026, 1.0, 0.08], "800 to 1000": [10.2, 0.011, 0.2, 0.08], "1000 to 1200": [2.6, 0.002, 0.0, 0.05], "1200 to 1400": [3.6, 0.005, 0.0, 0.05], "1400 to 1600": [3.2, 0.006, 0.0, 0.04], "1600 to 1800": [0.1, 0.0, 0.0, 0.01], "1800 to 2000": [0.3, 0.001, 0.0, 0.01], "2000 to 2200": [1.5, 0.002, 0.0, 0.01], "2200 to 2400": [1.4, 0.0, 0.0, 0.01], "2400 to 2600": [2.2, 0.002, 0.0, 0.01], "2600 to 2800": [2.2, 0.002, 0.0, 0.01], "2800 to 3000": [0.4, 0.0, 0.0, 0.01], "3000 to 3200": [5.2, 0.002, 0.0, 0.02]}}, "notes_on_the_results": {"caution": ["Some or all of this glass's cells have partly unmixed, into domains about as wide as a cell. So the values can depend on the cell's size, and needn't be a uniform glass's."], "remarks": ["The cells together hold free molecules, which a real film might lose: 5 C2H6, 18 CH4."]}, "run_times": ["r²SCAN+rVV10 relaxation, perturbation theory and Allen–Feldman sums in our DFT code, 6 runs (138 to 142 atoms): 1,547 to 2,478 s each on 16 vCPUs (AMD EPYC).", "r²SCAN+rVV10 relaxation, perturbation theory with a field and Allen–Feldman sums in our DFT code (142 atoms): 2,125 s on 16 vCPUs (AMD EPYC)."]}